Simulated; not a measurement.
{"formula": "Co2Mn0.25V0.75Al", "space_group": "Fm-3m", "property": "random alloy", "of": {"alloy": "Co2Mn1-xVxAl", "x": 0.75}, "method": {"name": "r²SCAN on a special quasirandom cell of 64 atoms, at 0 K and without the entropy of mixing", "program": "The DFT code, and icet 4.0 for the arrangement", "known_error": "We have no test on such alloys, and in our tests on eight alloys of two metals, the mixing energy missed the measured or fitted one by 17 meV per atom on average, and by 48 in Cu–Au."}, "notes": ["Those differ slightly, which adds to the error of any difference between the runs, and can by itself fail a check.", "In our tests on metals, r²SCAN made strong magnets' moments 14% too large on average, and gave moments to many that have no magnetic order, which can also shift a mixing energy.", "The cell holds only 4 Mn atoms, so it is a rough stand-in for a random alloy.", "The distances are means over each shared site's 8 nearest atoms.", "Our list of phases has no other structure of this formula, so none was compared.", "r²SCAN puts the magnetic metals Cr, Fe and Co too low in energy beside many of their compounds, so one that has been made can seem unstable, most of all where that element is among its competing phases. In our tests, the formation energies of CoSb, Co₂P, Zr₂Co, HfCo₂, FeGe, FeSi and Cr₃Si lay about 0.1 to 0.2 eV per atom above measured ones, but those of Pt's alloys with Cr or Fe (CrPt₃, FePt, FePt₃ and Fe₃Pt) lay about as far below."], "structure": {"cell": {"a": 5.711}, "sites": [["Co", "8c", 0.25, 0.25, 0.25], [{"Mn": 0.25, "V": 0.75}, "4a", 0, 0, 0], ["Al", "4b", 0.5, 0.5, 0.5]], "relaxed_in": "r²SCAN", "starting_structure": "one between the relaxed Co2MnAl and Co2VAl, both begun in the structure of Co2MnAl, which is a calculated one from the Materials Project"}, "values": {"mixing_energy_meV_per_atom": -17.3, "interaction_parameter_eV_per_shared_site": -0.369, "formation_energy_eV_per_atom": -0.435, "net_spin_moment_μB_per_atom": 0.62, "mean_sizes_of_spin_moments_in_atomic_spheres_μB": {"Co": 1.05, "V": 0.15, "Mn": 3.3}, "density_g_per_cm3": 7.02, "volume_Å3_per_atom": 11.64, "volume_above_vegards_law_percent": 0.3, "mean_nearest_neighbour_distances_Å": {"Co–Mn": 2.51, "Co–V": 2.46}}, "ground_state": {"method": "r²SCAN", "program": "dft", "energy_above_hull_meV_per_atom": 0}, "notes_on_the_results": {"notes": ["The mixing energy takes the end members on the cell's own k-points, and would be −17.4 meV per atom with them on their usual meshes. In our tests on small cells of metals, the k-points left errors of up to 4 meV per atom in the mixing energy.", "The cell's spins were started in the ferromagnetic order that was found for Co2VAl, but any on Mn as they lie in Co2MnAl. No other start was tried, so a lower state may exist, and a real alloy's spins may be disordered. The mixing energy is taken from each end member's own lowest state, which for Co2MnAl is ferromagnetic.", "Co2VAl has no spin on some or all of the sites of Mn, whose spins were started all parallel, which needn't be their own order.", "The structure is the supercell's average, in Co2MnAl's symmetry, and the atoms lie up to 0.06 Å from its sites. A learned potential took the relaxation's first steps, and DFT finished it.", "The formation energy is relative to ferromagnetic fcc Co (lower in r²SCAN than its usual form), bcc V, antiferromagnetic δ-Mn (lower in r²SCAN than its usual form) and fcc Al."]}, "run_times": {"this_property": ["r²SCAN single point, 19 runs: from 4 s (4 atoms, 6×6×6 k-mesh, spin-polarised) to 28 s (16 atoms, 256 k-points, spin-polarised, light settings) on 4 vCPUs (AMD EPYC), summing to 3.6 min.", "r²SCAN single point, 4 runs (spin-polarised): from 10 s (16 atoms, 256 k-points, light settings) to 9.0 min (64 atoms, 5×5×5 k-mesh) on 16 vCPUs (AMD EPYC), summing to 9.7 min.", "r²SCAN relaxation, 2 runs (4 atoms, spin-polarised): 8 s (9×9×9 k-mesh, 4 steps) and 9 s (1,024 k-points, 5 steps) on 4 vCPUs (AMD EPYC).", "r²SCAN relaxation, 10 runs (spin-polarised): from 7 s (8 atoms, 500 k-points, 6 steps) to 9.4 min (64 atoms, 4×4×4 k-mesh, 4 steps) on 16 vCPUs (AMD EPYC), summing to 11 min.", "r²SCAN single point, 4 runs (spin-polarised, light settings): from 9 s (4 atoms, 1,024 k-points) to 1.7 min (8 atoms, 512 k-points) on 4 vCPUs (AMD EPYC), summing to 2.4 min.", "r²SCAN single point with band energies, 4 runs (4 atoms, 17×17×17 k-mesh, spin-polarised): from 11 s (bands at 5 k-points) to 15 s (bands at 145 k-points) on 4 vCPUs (AMD EPYC), summing to 51 s.", "The learned potential PET-OMat, first guess at the structure, which DFT may not use (4 atoms): 8 s on 4 vCPUs (Intel Xeon).", "The learned potential PET-OMat, relaxations of the shaken end members, with the choice of their supercell (64 atoms): 13 s on 4 vCPUs (Intel Xeon).", "icet and the learned potential PET-OMat, search for a special quasirandom structure, and its relaxation to start DFT from (64 atoms): 12 s on 4 vCPUs (Intel Xeon).", "Together these used 6.1 vCPU-hours.", "Its runs, timed or not, include those on its pure end members."]}}